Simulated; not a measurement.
{"formula": "Hf2Ni2Cu2InAl", "space_group": "P-4m2", "property": "electric field gradients and quadrupole couplings", "method": {"name": "r²SCAN", "program": "our DFT code", "known_error": "In our tests on 74 crystals, 83 quadrupole couplings of various elements lay typically 10% from the measured ones, and within 25% four times in five, though small ones can be far off."}, "notes": ["The gradients are for atoms at rest. Vzz is the tensor's principal value of largest size. A coupling is the size of eQVzz/h, for the isotope's tabulated quadrupole moment Q (Stone, IAEA, INDC(NDS)-0833, 2021). A site's number counts its element's sites in the structure's order.", "Spin–orbit coupling is left out, which can move the gradients at and beside Hf and In. In our tests it moved some heavy elements' by next to nothing, and Bi's in Bi₂Se₃ by over half.", "The gradient at Ni is less sure than the known error says. In our repeats of gradients over 0.3 × 10²¹ V/m² that passed our other checks, our DFT code's and VASP's sizes differed by over a quarter at 17 of 48 sites of Ni and 12 of 44 of Ir, against 4% of all others."], "caution": "Some of these results are doubtful; see the notes after them.", "values": {"sites": {"Hf1": {"Vzz_1e21_V_per_m2": -5.83, "asymmetry": 0.0, "isotope": "177Hf", "quadrupole_coupling_size_MHz": 475, "highest_NQR_line_MHz": 102}, "Hf2": {"Vzz_1e21_V_per_m2": 6.84, "asymmetry": 0.0, "isotope": "177Hf", "quadrupole_coupling_size_MHz": 558, "highest_NQR_line_MHz": 120}, "Ni": {"Vzz_1e21_V_per_m2": 0.84, "asymmetry": 0.61, "isotope": "61Ni", "quadrupole_coupling_size_MHz": 3.27, "highest_NQR_line_MHz": 1.73}, "Cu": {"Vzz_1e21_V_per_m2": 1.12, "asymmetry": 0.54, "Vzz_axis": "at right angles to c", "isotope": "63Cu", "quadrupole_coupling_size_MHz": 5.97, "highest_NQR_line_MHz": 3.12}, "In": {"Vzz_1e21_V_per_m2": -0.01}, "Al": {"Vzz_1e21_V_per_m2": 0.13, "asymmetry": 0.0, "isotope": "27Al", "quadrupole_coupling_size_MHz": 0.453, "highest_NQR_line_MHz": 0.136}}}, "structure": {"cell": {"a": 4.374, "c": 6.204}, "sites": [["Hf", "1a", 0, 0, 0], ["Hf", "1c", 0.5, 0.5, 0.5], ["Ni", "2g", 0, 0.5, 0.2667], ["Cu", "2g", 0, 0.5, 0.734], ["In", "1b", 0.5, 0.5, 0], ["Al", "1d", 0, 0, 0.5]], "relaxed_in": "r²SCAN", "starting_structure": "a calculated one from the Open Quantum Materials Database"}, "ground_state": {"method": "r²SCAN", "program": "our DFT code", "energy_above_hull_meV_per_atom": 17, "magnetic_order": "none"}, "notes_on_the_results": {"notes": ["By Löwdin's projections, Cu's d orbitals hold 9.68 electrons, and dxy + dx²−y² − (dxz + dyz)/2 − dz² is 0.00, with z along the axis of Vzz. These counts move charge from anions to cations, so they compare only between sites with like neighbours, and to about 0.03 electron. A positive imbalance makes Vzz more positive, but uneven p orbitals, which aren't counted, often outweigh it.", "At Hf1, Hf2, Ni, In and Al, a coarser mesh of k-points may change the gradient by up to a quarter, or by 0.04 × 10²¹ V/m² where it is small.", "At In the asymmetry comes out as 0.00, and 115In's coupling and highest NQR line as 0.195 and 0.033 MHz. Only Vzz is given as a value, and it shows only that the gradient is near zero, since in a metal so small a one may be mostly the k-mesh's noise."]}, "run_times": {"this_property": ["Our DFT code, r²SCAN single point with electric field gradients (8 atoms, 3,380 k-points): 35 s on 16 vCPUs (AMD EPYC).", "Our DFT code, r²SCAN single point with electric field gradients (8 atoms, 1,620 k-points): 57 s on 4 vCPUs (AMD EPYC).", "Our DFT code, r²SCAN single point (8 atoms, 720 k-points): 44 s on 4 vCPUs (AMD EPYC).", "Together these used 16 vCPU-minutes."]}}